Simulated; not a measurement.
{"formula": "La2Co4InGe3", "space_group": "P-4m2", "property": "electric field gradients and quadrupole couplings", "method": {"name": "r²SCAN", "program": "dft", "known_error": "In our tests on 74 crystals, none a known magnet or with a U, 83 quadrupole couplings lay typically 10% from the measured ones, but small ones can be far off, and in four salts with nearly degenerate d orbitals Fe's Mössbauer splittings were mostly 1.6 to 3 times too large."}, "notes": ["The gradients are for atoms at rest. Vzz is the tensor's principal value of largest size. A coupling is the size of eQVzz/h, for the isotope's tabulated quadrupole moment Q (Stone, IAEA, INDC(NDS)-0833, 2021). A site's number counts its element's sites in the structure's order.", "Spin–orbit coupling is left out, which can move the gradients at and beside In. In our tests it moved some heavy elements' by next to nothing, and Bi's in Bi₂Se₃ by over half.", "The remaining notes are on the crystal's structure and ground state.", "r²SCAN puts the magnetic metals Cr, Fe and Co too low in energy beside many of their compounds, so one that has been made can seem unstable, most of all where that element is among its competing phases.", "r²SCAN can give a metal moments that are too large, or that the real one lacks, and can choose the wrong order."], "caution": "Some of these results are doubtful; see the notes after them.", "values": {"sites": {"La": {"Vzz_1e21_V_per_m2": 4.65, "asymmetry": 0.88, "isotope": "139La", "quadrupole_coupling_size_MHz": 23.2, "highest_NQR_line_MHz": 4.55}, "Co1": {"Vzz_1e21_V_per_m2": -2.83, "asymmetry": 0.16, "isotope": "59Co", "quadrupole_coupling_size_MHz": 28.7, "highest_NQR_line_MHz": 6.14}, "Co2": {"Vzz_1e21_V_per_m2": -2.75, "asymmetry": 0.19, "isotope": "59Co", "quadrupole_coupling_size_MHz": 27.9, "highest_NQR_line_MHz": 5.96}, "Co3": {"Vzz_1e21_V_per_m2": 1.39, "asymmetry": 0.88, "isotope": "59Co", "quadrupole_coupling_size_MHz": 14.2, "highest_NQR_line_MHz": 2.78}, "In": {"Vzz_1e21_V_per_m2": -15.5, "asymmetry": 0.01, "Vzz_axis": "along c", "isotope": "115In", "quadrupole_coupling_size_MHz": 290, "highest_NQR_line_MHz": 48.3}, "Ge1": {"Vzz_1e21_V_per_m2": -7.29, "asymmetry": 0.04, "isotope": "73Ge", "quadrupole_coupling_size_MHz": 34.5, "highest_NQR_line_MHz": 5.76}, "Ge2": {"Vzz_1e21_V_per_m2": -0.58, "asymmetry": 0.78, "isotope": "73Ge", "quadrupole_coupling_size_MHz": 2.77, "highest_NQR_line_MHz": 0.438}}}, "structure": {"cell": {"a": 4.195, "c": 10.456}, "sites": [["La", "2g", 0, 0.5, 0.2342], ["Co", "1a", 0, 0, 0], ["Co", "1b", 0.5, 0.5, 0], ["Co", "2g", 0, 0.5, 0.6446], ["In", "1c", 0.5, 0.5, 0.5], ["Ge", "1d", 0, 0, 0.5], ["Ge", "2g", 0, 0.5, 0.8815]], "relaxed_in": "r²SCAN", "starting_structure": "a guess, made by putting other elements into a known structure and scaling its cell"}, "ground_state": {"method": "r²SCAN", "program": "dft", "energy_above_hull_meV_per_atom": 137, "magnetic_order": "ferrimagnetic"}, "notes_on_the_results": {"notes": ["By Löwdin's projections, In's p orbital along the axis of Vzz holds 0.97 electrons, and the two across it 0.69 each on average. These counts move charge from anions to cations, so they compare only between sites with like neighbours, and to about 0.03 electron. In our tests such counts followed large changes of a gradient, but not always those of about 10%.", "At La, Co1, Co2, Co3, Ge1 and Ge2, a coarser mesh of k-points may change the gradient by up to a quarter, or by 0.04 × 10²¹ V/m² where it is small.", "The gradients are those of the magnetic state, whose order, uneven filling of the orbitals or slight distortion can give a site a gradient or an asymmetry that the structure's symmetry forbids. Where it makes a site's atoms differ, the largest is given. Vzz runs from +1.29 to +1.39 at Co3 and from −0.58 to −0.55 at Ge2. An NQR line leaves out the hyperfine field of that order, which would split it.", "Where the asymmetry is near 1, Vzz's sign and axis say little.", "The remaining notes are on the crystal's structure and ground state.", "Its opposed Co moments are equal, as in an antiferromagnet, and it counts as ferrimagnetic only because no symmetry relates their sites."]}, "run_times": {"this_property": ["r²SCAN single point with electric field gradients, 2 runs (10 atoms, spin-polarised): 2.6 min (968 k-points) and 4.8 min (2,160 k-points) on 16 vCPUs (AMD EPYC).", "r²SCAN single point (10 atoms, 576 k-points, spin-polarised): 2.1 min on 16 vCPUs (AMD EPYC).", "Together these used 2.5 vCPU-hours."]}}